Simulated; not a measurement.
{"formula": "K2NaAlO3", "space_group": "Cmme", "property": "lattice thermal conductivity", "of": {"temperature_K": 300}, "method": {"name": "the phonons' Boltzmann equation with three-phonon, four-phonon and isotope scattering, and wave-like tunnelling between branches, on forces from r²SCAN", "program": "The DFT code, phono3py 4.13 and FourPhonon 1.3, with our own scripts for the force constants", "known_error": "In our test of r²SCAN near 300 K on 44 crystals that are bonded in three dimensions, it lay typically 13% above single crystals' measured values and 50% above polycrystals', and one in ten was off by a factor of 2."}, "notes": ["K and Na are ordered here on sites with like surroundings, over which a real sample may mix them at random. The conductivity is the ordered model's. Scattering by disorder is left out, so the disordered alloy's may be several times lower, above all where it mixes unlike masses.", "The conductivity is a mean over directions, for the perfect lattice as it is at 0 K, whether or not that survives to this temperature.", "The force constants were fitted to the forces in 100 randomly displaced supercells, with Born charges found by perturbation theory with r²SCAN.", "The strongest bonds set the cubic forces' share, which says little of a loosely held atom.", "The carriers' medians are weighted by the heat that each mode carries, and that of the free path needn't be the product of the other two. These medians follow whichever modes still carry the heat, so more scattering can raise them.", "Branches are counted from the lowest at each wavevector.", "The phonons' mesh has 630 wavevectors, and a listed mode's share of the heat is that of all its equivalent wavevectors together. The modes nearest Γ also stand for the longer waves that the mesh misses, so their shares, and those of the lowest frequencies, depend on the mesh.", "Tunnelling between branches is in the conductivity, and is left out of the shares of the heat and of the medians.", "An element's sites are numbered in the order in which the structure lists them.", "Wavevectors q are in the reciprocal axes of the conventional cell. After ≡ comes the shortest equivalent one.", "The remaining notes are on the crystal's structure and ground state.", "The gap in r²SCAN is typically 20 to 30% too narrow, by our tests."], "structure": {"cell": {"a": 5.886, "b": 10.966, "c": 6.58}, "sites": [["K", "4a", 0.25, 0, 0], ["K", "4g", 0, 0.25, 0.3509], ["Na", "4b", 0.25, 0, 0.5], ["Al", "4g", 0, 0.25, 0.842], ["O", "4e", 0.25, 0.25, 0], ["O", "8m", 0, 0.115, 0.6965]], "relaxed_in": "r²SCAN", "starting_structure": "a calculated one, made by putting other elements into a structure from the Materials Project or the Crystallography Open Database and relaxing it with the learned potential PET-OMat"}, "values": {"conductivity_W_per_m_K": 3.7, "conductivity_by_axis_W_per_m_K": {"a": 5.5, "b": 2.8, "c": 2.8}, "isotopically_pure_conductivity_W_per_m_K": 3.7, "conductivity_in_100_nm_grains_W_per_m_K": 2.9, "conductivity_by_axis_within_one_100_nm_grain_W_per_m_K": {"a": 4.5, "b": 2.2, "c": 2.1}, "frequency_below_which_heat_is_carried_in_100_nm_grains_cm-1": {"50%": 94, "90%": 397}, "percent_of_heat_by_the_lowest_three_branches_in_100_nm_grains": 44, "lattice_thermal_diffusivity_mm2_per_s": 1.7, "isochoric_heat_capacity_MJ_per_m3_K": 2.22, "heat_carriers": {"median_free_path_nm": 10, "median_speed_km_per_s": 3.0, "median_lifetime_ps": 3.5, "percent_of_heat_capacity_that_carries_half_the_heat": 1.4}, "frequency_below_which_heat_is_carried_cm-1": {"50%": 71, "90%": 319}, "percent_of_heat_by_frequency_cm-1": {"0 to 50": 30, "50 to 100": 32, "100 to 150": 13, "150 to 200": 6, "200 to 250": 4, "250 to 300": 4, "300 to 350": 1, "350 to 400": 2, "400 to 450": 3, "over 450": 5}, "percent_of_heat_by_branch": {"1": 20, "2": 19, "3": 15, "4": 5, "5": 4, "6": 2, "7 to 42": 34}, "modes_that_carry_the_most_heat": [{"branch": 3, "at": "q = (1/9, 0, 0)", "equivalent_wavevectors": 2, "frequency_cm-1": 44, "speed_km_per_s": 6.6, "lifetime_ps": 24, "percent_of_heat": 3.4}, {"branch": 3, "at": "q = (1/9, 1/5, 0)", "equivalent_wavevectors": 4, "frequency_cm-1": 54, "speed_km_per_s": 5.9, "lifetime_ps": 12, "percent_of_heat": 2.5}, {"branch": 3, "at": "q = (0, 0, 1/7)", "equivalent_wavevectors": 2, "frequency_cm-1": 50, "speed_km_per_s": 6.8, "lifetime_ps": 13, "percent_of_heat": 2.4}, {"branch": 3, "at": "q = (0, 1/5, 0)", "equivalent_wavevectors": 2, "frequency_cm-1": 39, "speed_km_per_s": 6.1, "lifetime_ps": 19, "percent_of_heat": 2.2}, {"branch": 1, "at": "q = (1/9, 1/5, 1/7)", "equivalent_wavevectors": 8, "frequency_cm-1": 42, "speed_km_per_s": 3.4, "lifetime_ps": 17, "percent_of_heat": 2.1}, {"branch": 2, "at": "q = (1/9, 0, 1/7)", "equivalent_wavevectors": 4, "frequency_cm-1": 37, "speed_km_per_s": 3.8, "lifetime_ps": 23, "percent_of_heat": 2.1}, {"branch": 1, "at": "q = (1/9, 0, 0)", "equivalent_wavevectors": 2, "frequency_cm-1": 21, "speed_km_per_s": 3.3, "lifetime_ps": 52, "percent_of_heat": 1.9}, {"branch": 2, "at": "q = (1/9, 0, 0)", "equivalent_wavevectors": 2, "frequency_cm-1": 28, "speed_km_per_s": 4.3, "lifetime_ps": 27, "percent_of_heat": 1.7}], "heat_capacity_weighted_anharmonic_linewidth_percent_of_frequency": 3.2, "cubic_forces_at_classical_thermal_displacements_percent_of_harmonic": 19, "four_phonon_percent_of_heat_carrying_phonons_scattering": 11, "tunnelling_percent_of_conductivity": 12}, "ground_state": {"method": "r²SCAN", "program": "dft", "energy_above_hull_meV_per_atom": 0, "magnetic_order": "none"}, "notes_on_the_results": {"notes": ["The conductivity would be 12% higher without four-phonon scattering, and unchanged in the relaxation-time approximation.", "Our own correction for the longest sound waves, which phono3py's mesh samples poorly, gives 11% of the conductivity.", "The grains' walls are taken to scatter every phonon. The conductivity in grains includes 0.45 W/(m K) of tunnelling, which was calculated again with the walls' scattering added to the modes' widths. The values by axis within one grain include tunnelling.", "Tunnelling isn't calculated again for the mean values without four-phonon scattering and with one isotope of each element, but is held at 0.45 W/(m K).", "By the fitted force constants, the lowest optical mode at Γ is 60 cm⁻¹, moving the atoms mostly along a, with 69% of its kinetic energy on K (51% on K2 and 17% on K1) and 25% on O (14% on O1 and 12% on O2); and the lowest mode of the waves that double the cell, at the zone-boundary point q = (1, 0, 0) ≡ (0, 1, 0), is 45 cm⁻¹, moving the atoms mostly along a, with 72% of its kinetic energy on K (72% on K2) and 19% on O (18% on O1). A mode can be low because its atoms are heavy, so these shares needn't show which atom is held most loosely.", "A separate calculation of its harmonic spectrum, by frozen waves, found no imaginary mode at its own wavevectors."]}, "run_times": {"this_property": ["Drawing of randomly displaced supercells: 2 s on 4 vCPUs (Intel Xeon).", "r²SCAN single point, 60 runs: from 5 s (70 atoms, 4 k-points) to 29 s (70 atoms, 6 k-points) on 16 vCPUs, summing to 9.6 min.", "r²SCAN single point, 44 runs: from 11 s (42 atoms, 4 k-points) to 26 s (42 atoms, 2×2×2 k-mesh) on 4 vCPUs, summing to 13 min.", "r²SCAN DFPT permittivity and Born charges with their ground state (14 atoms, 48 k-points, further k-points of its own for the field's response): 7 s on 16 vCPUs (AMD EPYC).", "phono3py and FourPhonon, phonon Boltzmann transport with three-phonon scattering and randomly sampled four-phonon processes, after a fit of force constants to given forces (14 atoms, 630 three-phonon q-points): 4.6 min on 16 vCPUs (AMD EPYC).", "Together these used 4.7 vCPU-hours."]}}